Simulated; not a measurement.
{"formula": "Sr2AgGa3Sn4", "space_group": "P-4m2", "property": "Mössbauer parameters", "of": {"nucleus": "119Sn"}, "method": {"name": "r²SCAN", "program": "dft", "known_error": "In our tests its isomer shifts missed 27 measured ones by 0.12 mm/s on average, and its splittings were typically a quarter off, and too large for tin(II)."}, "notes": ["The parameters are for atoms at rest. Velocities are for the γ ray of 23.87 keV. The splitting has the sign of eQVzz, for the excited level's tabulated quadrupole moment Q of −132 mb (Stone, IAEA, INDC(NDS)-0833, 2021). A site's number counts its element's sites in the structure's order.", "The isomer shift is against CaSnO₃ or SnO₂, from the density at the nucleus by a straight line that is fitted to the measured shifts of 27 sites. How well it ranks similar crystals hasn't been tested.", "Spin–orbit coupling is left out, which can move the gradients at and beside Sn. In our tests it moved some heavy elements' by next to nothing, and Bi's in Bi₂Se₃ by over half.", "Where the asymmetry is near 1, the signs and Vzz's axis say little.", "The remaining notes are on the crystal's structure and ground state.", "r²SCAN puts grey tin, the reference for Sn, about 0.1 eV per atom too far below white tin, the metal (against the real difference in Mehl et al., arXiv:2010.07168). So a metal's formation energy can be about 0.1 eV too high for each Sn atom, as our fit to measured intermetallics also finds, with a wide scatter. That changes its energy above the hull only where elemental Sn is a competing phase."], "values": {"sites": {"Sn1": {"isomer_shift_mm_per_s": 2.42, "quadrupole_splitting_mm_per_s": 1.12, "Vzz_1e21_V_per_m2": -13.5, "asymmetry": 0, "Vzz_axis": "along c"}, "Sn2": {"isomer_shift_mm_per_s": 2.41, "quadrupole_splitting_mm_per_s": 1.25, "Vzz_1e21_V_per_m2": -15.1, "asymmetry": 0, "Vzz_axis": "along c"}, "Sn3": {"isomer_shift_mm_per_s": 1.89, "quadrupole_splitting_mm_per_s": 0.91, "Vzz_1e21_V_per_m2": -9.7, "asymmetry": 0.91, "Vzz_axis": "at right angles to c"}}, "mean_isomer_shift_mm_per_s": 2.15}, "structure": {"cell": {"a": 4.92, "c": 10.771}, "sites": [["Sr", "2g", 0, 0.5, 0.2362], ["Ag", "1a", 0, 0, 0], ["Ga", "1b", 0.5, 0.5, 0], ["Ga", "2g", 0, 0.5, 0.6259], ["Sn", "1c", 0.5, 0.5, 0.5], ["Sn", "1d", 0, 0, 0.5], ["Sn", "2g", 0, 0.5, 0.8719]], "relaxed_in": "r²SCAN", "starting_structure": "a calculated one from the Alexandria database"}, "ground_state": {"method": "r²SCAN", "program": "dft", "energy_above_hull_meV_per_atom": 71, "magnetic_order": "none"}, "notes_on_the_results": {"notes": ["By Löwdin's projections, Sn1's valence shell holds 1.39 s and 2.49 p electrons, of which the p orbital along the axis of Vzz holds 0.97 electrons, and the two across it 0.76 each on average; Sn2's valence shell holds 1.39 s and 2.51 p electrons, of which the p orbital along the axis of Vzz holds 0.99 electrons, and the two across it 0.76 each on average; Sn3's valence shell holds 1.29 s and 2.92 p electrons, of which the p orbital along the axis of Vzz holds 1.15 electrons, and the two across it 0.89 each on average. These counts move charge from anions to cations, so they compare only between sites with like neighbours, and to about 0.03 electron. In our tests such counts followed large changes of a gradient, but not always those of about 10%. In a few test crystals an s electron was worth about +3.6 mm/s of shift, and a p electron −0.4."]}, "run_times": {"this_property": ["r²SCAN single point with electric field gradients, 2 runs (10 atoms): 16 s (726 k-points) and 35 s (1,568 k-points) on 16 vCPUs (AMD EPYC).", "r²SCAN single point (10 atoms, 384 k-points): 67 s on 4 vCPUs (Intel Xeon).", "Together these used 18 vCPU-minutes."]}}